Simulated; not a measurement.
{"formula": "KBOF2", "space_group": "P2_1/c", "property": "point defect", "of": {"defect": "Be on B's site", "site": ["B", "4e", 0.0844, 0.1476, 0.1762]}, "method": {"name": "r²SCAN supercell at one k-point, searched from several starting structures in PBEsol, relaxed in VASP, given its energies by single points in our DFT code, corrected for its size, and set against HSE06's band edges", "program": "VASP 6.6.1 for the supercells' structures, with our DFT code for their energies, our DFT code for the band edges and the permittivity, and pydefect 0.10.1 for the correction", "known_error": "Twenty-four acceptors' levels were 0.26 eV from measured ones on average, and mostly too deep; formation energies were 0.5 eV off for Schottky and Frenkel pairs, nearly all in halides, and a like calculation of neutral oxygen vacancies was 0.8 eV off. All those tests but the oxygen vacancies' had VASP's energies for the supercells, and not our DFT code's. The cells weren't relaxed again in our DFT code, which would usually change the energies only slightly. A capture's relaxation and emission peak are more sensitive to that."}, "notes": ["The remaining notes are on the crystal's structure and ground state.", "The gap in r²SCAN is typically 20 to 30% too narrow, by our tests."], "caution": "Some of these results are doubtful; see the notes after them.", "structure": {"cell": {"a": 9.732, "b": 6.919, "c": 15.077, "beta": 128.7}, "sites": [["K", "4e", 0.1039, 0.0928, 0.431], ["K", "4e", 0.2852, 0.5664, 0.5823], ["K", "4e", 0.347, 0.7163, 0.8527], ["B", "4e", 0.0844, 0.1476, 0.1762], ["B", "4e", 0.2859, 0.1079, 0.6913], ["B", "4e", 0.346, 0.2332, 0.8654], ["O", "4e", 0.1414, 0.2386, 0.6256], ["O", "4e", 0.1999, 0.1392, 0.2967], ["O", "4e", 0.3576, 0.0828, 0.8062], ["F", "4e", 0.051, 0.549, 0.6313], ["F", "4e", 0.0896, 0.7152, 0.3665], ["F", "4e", 0.2292, 0.5818, 0.1357], ["F", "4e", 0.3431, 0.1514, 0.9531], ["F", "4e", 0.421, 0.1662, 0.6827], ["F", "4e", 0.4902, 0.6547, 0.0692]], "relaxed_in": "r²SCAN", "starting_structure": "a measured one from the Crystallography Open Database"}, "values": {"host_band_gap_eV": 8.11, "stable_charges": [0, -1], "transition_levels": [{"charges": "0/-1", "above_valence_band_eV": 2.24, "below_conduction_band_eV": 5.87}], "formation_energy_with_fermi_level_at_valence_band_top_eV": {"0": 2.36, "-1": 4.6}, "formation_energy_with_fermi_level_in_mid_gap_eV": 0.54, "growth_for_these_energies": {"favours_the_defect": "most", "chemical_potentials_from_elements_at_0_K_eV": {"Be": -5.2, "B": -4.83}, "in_equilibrium_with": ["O₂ gas at 1000 K and 1 bar", "solid KBF₄ from the Materials Project", "solid K₅B₁₉O₃₁ from the Materials Project", "solid K₂BeF₄ from the Materials Project"]}, "unpaired_electrons": {"0": 1, "-1": 0}, "capture_of_a_carrier": {"charge_before": 0, "captures": "electron", "zero_phonon_line_eV": 5.87, "relaxation_energy_eV": 2.16, "mean_phonon_energy_meV": 88, "huang_rhys_factor": 24.7, "classical_barrier_to_nonradiative_capture_eV": 1.59, "emission_peak_if_radiative_eV": 3.71, "emission_width_at_300_K_eV": 1.06}}, "ground_state": {"method": "r²SCAN", "program": "our DFT code", "energy_above_hull_meV_per_atom": 0, "magnetic_order": "none"}, "notes_on_the_results": {"notes": ["Charges from +1 to −1 were calculated, in a supercell of 120 atoms whose images lie 11.9 Å apart. There, at one mean-value k-point, away from Γ, VASP relaxed eleven defect structures with PBEsol, and then, with r²SCAN, the best at each charge that the defect held. A relaxation stops, often at its first step in the second functional, once it is predicted to gain under 4 meV more in the first or 8 meV in the second, and that gain is counted. One that runs out of steps may have up to 50 meV left. The size correction (after Kumagai and Oba) uses a static permittivity of 4.8 to 5.6 by axis. Of three sites it is on the one that is lowest at a charge of −1, by 0.03 and 0.06 eV in PBEsol. Its other charges were started only there, and on another site its levels may differ.", "Aligned by the mean electrostatic potential, HSE06's valence-band top lies 0.93 eV below r²SCAN's, and its conduction-band bottom 0.23 eV above r²SCAN's, whose gap is 6.96 eV with the supercell's settings. Unless it is said below, a deep level stays put while those edges move, so its depth changes by that edge's shift.", "The formation energies and levels are from single points in our DFT code with r²SCAN, at the same k-point, on the structures that VASP relaxed: the perfect cell's and the defect's at charges of +1, 0 and −1. The elements' energies are our DFT code's too, as the chemical potentials are. The structures, the spins, the orbitals that decide which states count and the relaxation that follows a capture are VASP's. So are r²SCAN's own gap and band edges above.", "At a charge of −1, it has 2 O at 1.57 to 1.61 Å and 2 F at 1.59 Å, where B had 2 O at 1.42 Å and 2 F at 1.46 Å. At a charge of 0, with one unpaired electron and 91% of the atoms' spin on two O, it has 2 F at 1.52 Å and 2 O at 1.61 Å, where B had 2 O at 1.42 Å and 2 F at 1.46 Å.", "At a charge of 0 the defect can capture an electron from the conduction-band bottom, which frees 5.87 eV. The atoms then move, by 4.2 amu^½ Å in mass-weighted distance, and give 2.16 eV to phonons, so the emission peaks at 3.71 eV. Of that relaxation, 0.52 eV is the correction for the cell's size, mostly for the ions' polarisation beyond it. The motion and its forces are only those within the cell. By the forces that set off that motion, the phonons' mean energy is 88 meV, and so the Huang–Rhys factor is 25. That makes the band 1.03 eV wide at half its height in the cold, and 1.06 eV at 300 K. The two states' parabolas cross 1.6 eV up, which is the classical barrier to capture without light. Any error in HSE06's gap passes into these energies. Stiff modes rule the phonons' mean energy, so the Huang–Rhys factor is a lower bound. In our tests in GaN, this method's emission peaks were 0.15 to 0.9 eV too low.", "With the Fermi level at the valence-band top, the formation energy is 4.05 eV at a charge of +1. By these runs that charge is never stable, and in a larger cell the defect may not keep it.", "F₂ and O₂ are taken as no richer than at 1000 K and 1 bar, and all else is at 0 K. With the Fermi level less than 3.51 eV below the conduction-band bottom its energy is below zero, so it would form until it had pushed the Fermi level back.", "Only the nearest neighbours are listed, so longer bonds may be left out. HSE06 often makes so wide a gap too narrow, by a few tenths of an eV or, in the widest, by over 2 eV, so levels may lie further from one edge or both than is given, and one just inside the true gap may be missed. The edges' error also passes into the formation energies of charged states, and of those with a shallow or localised carrier."]}, "run_times": {"this_property": ["Our DFT code, r²SCAN single point (60 atoms, 12 k-points): 32 s on 4 vCPUs (Intel Xeon Platinum 8375C).", "Our DFT code, HSE06 single point (60 atoms, 8 k-points): 3.5 min on 32 vCPUs (Intel Xeon).", "Our DFT code, r²SCAN single point with band energies (60 atoms, 45 k-points, bands at 4 k-points): 18 s on 16 vCPUs (Intel Xeon).", "Our DFT code, r²SCAN DFPT Γ-point phonons, permittivity and Born charges with their ground state (60 atoms, 12 k-points, further k-points of its own for the field's response): 9 s on one H100 GPU.", "pydefect, finite-size charge corrections, 13 runs: 2 to 3 s each on 4 vCPUs, summing to 30 s.", "Our DFT code, r²SCAN single point, 4 runs (120 atoms, 1 k-point): from 47 s (charged cell) to 77 s (spin-polarised) on 4 vCPUs (Intel Xeon), summing to 3.7 min.", "Its runs, timed or not, include those on the perfect crystal, and any on an element, but not those behind its hull of competing phases."]}}